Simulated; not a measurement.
{"formula": "ReSe2Cl12", "space_group": "Fdd2", "property": "magnetic ground state among collinear orders", "method": {"name": "r²SCAN+rVV10", "program": "dft", "known_error": "On insulators without a U in our tests, it told rightly whether a magnet has a net moment or is an antiferromagnet in 124 of 135, missed measured ordered moments by 0.4 μB on average, and gave an order to 9 of 22 that really have none. Its competing phases and elements may have used any of our builds. Put on one zero, their energies agreed within 0.13 meV per atom in nine of ten, but about one magnetic run in fifty ended in another state."}, "notes": ["The moments are spins alone, and a site's is that within a sphere whose radius is about 0.4 of its atom's shortest bond. That holds only a third to three quarters of a 4d or 5d ion's spin.", "A label such as Cl2 counts that element's sites, in the structure's order.", "The values with spin–orbit coupling rest on a further run, with no atom moved and the spins started along c. All the others leave it out.", "Without a U, the gap in r²SCAN+rVV10 of a compound with moments on an open d shell can be several times too narrow.", "With spin–orbit coupling a gap in r²SCAN+rVV10 is usually too narrow, so it needn't be nearer the real one than the gap without.", "The magnetic orders were compared without spin–orbit coupling, which is strong on Re, and can change which is lowest."], "caution": "Some of these results are doubtful; see the notes after them.", "structure": {"cell": {"a": 11.461, "b": 12.486, "c": 21.237}, "sites": [["Re", "8a", 0, 0, 0], ["Se", "16b", 0.0083, 0.2211, 0.5831], ["Cl", "16b", 0.1152, 0.1655, 0.5043], ["Cl", "16b", 0.1184, 0.1545, 0.9995], ["Cl", "16b", 0.1216, 0.1609, 0.6587], ["Cl", "16b", 0.1184, 0.4236, 0.5795], ["Cl", "16b", 0.1211, 0.4065, 0.0796], ["Cl", "16b", 0.1203, 0.4195, 0.4237]], "relaxed_in": "r²SCAN+rVV10", "starting_structure": "a measured one from the Crystallography Open Database"}, "values": {"magnetic_order": "antiferromagnetic", "kind_of_order_is_decided_in_this_method": true, "net_moment_μB_per_formula_unit": 0.0, "site_moments_μB": {"Re": [1.74, -1.74], "Cl2": [0.05, -0.05], "Cl4": [0.05, -0.05], "Cl6": [0.05, -0.05]}, "with_spin_orbit": {"sizes_of_spin_moments_μB": {"Re": 1.7}}, "without_it_on_the_same_k_points": {"sizes_of_spin_moments_μB": {"Re": 1.75}}, "list_of_orders": [{"order": "spins opposed in half of the Re–Re pairs at 6.79 Å", "energy_meV_per_magnetic_atom": -1.4}, {"order": "the ground state's order (spins opposed in all of the Re–Re pairs at 6.79 Å)", "energy_meV_per_magnetic_atom": -1.3}, {"order": "spins opposed in 3/4 of the Re–Re pairs at 6.79 Å", "energy_meV_per_magnetic_atom": -1.3}, {"order": "spins opposed in 1/4 of the Re–Re pairs at 6.79 Å", "energy_meV_per_magnetic_atom": -0.9}, {"order": "parallel spins", "energy_meV_per_magnetic_atom": 0}]}, "ground_state": {"method": "r²SCAN+rVV10", "program": "dft", "energy_above_hull_meV_per_atom": 0}, "notes_on_the_results": {"notes": ["By their coarse meshes of k-points, the list's energies can be several meV off.", "Spins are opposed in all of the Re–Re pairs at 6.79 Å and in none at 8.47 Å. The spins form alternating (001) layers, 5.3 Å apart. With its spins parallel, the net moment is 3.00 μB per formula unit, which counts the spin outside the spheres too.", "This is the lowest state found from six collinear starts. The list's distances and energies, per Re, are from rougher runs with fewer k-points, on the structure relaxed from parallel spins. With the full k-points, and relaxed only where that promised a gain, this state lies 1.3 meV per Re below parallel spins. Relaxing this order promised next to no gain, so its structure is the one to which the parallel start relaxed. The order that is lowest in the list has no final run to set against this one, so the pattern of the opposed spins is in doubt. The list leaves out the state without moments, which lies at +1312.", "The ground state's band edges weren't searched for again with spin–orbit coupling, so its gap with that may be too wide."]}}